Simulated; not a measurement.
{"formula": "BaPbBr2F2", "space_group": "P4mm", "property": "orbital make-up of the electronic states", "method": {"name": "r²SCAN, with Löwdin's projections of the states", "program": "our DFT code", "known_error": "In our tests on 61 crystals, our DFT code and VASP agreed within 0.05 eV on a centre and 1 point on a share nine times in ten, but another choice of orbitals often changes a share by 10 to 60% of itself, and typically moves a centre by 0.1 eV, or by 0.3 for an early metal's d and 0.7 for a metal's p."}, "notes": ["Our DFT code projects the states on free atoms' orbitals, made orthogonal by Löwdin's method, and our own script averages over energy, so counts and shares are approximate.", "A shell's centre is the mean energy of the middle 80% of its filled states, over all its element's atoms, and its marks are the means around their 10% and 90% points. Its count includes its share of the bonds, so a formally empty shell has one too.", "What a shell has below the lowest energy that is counted, as in the 2s bands of N, O and F, is left out, so its count can be short.", "Energies are from the valence-band top, and states are counted down to −12 eV, or −17 for Ba 5p and Pb 6s. A shell may have gaps between its marks, so its centre is a mean and needn't be a level. Weight in a distant band can pull a mark far out, and the centre too.", "The shares of the highest filled and the lowest empty state are means over any states that are degenerate with them. Those within 0.3 eV can differ, since a flatter band nearby can outweigh that state.", "The rest of the states lies in shells that aren't named, such as most elements' outer s, or in no orbital, as between the atoms. Most metals' empty p shells aren't projected on, so their neighbours' counts and shares take in part of that weight.", "The empty d shell of Ba is projected on for the shares, and not for the counts.", "The d shell of Ba is wide enough to take in part of the neighbours' states, so its weight in the filled states can be too high.", "These states are calculated without spin–orbit coupling, which would split Ba 5p, Br 4p and Pb 6p.", "The remaining notes are on the crystal's structure and ground state.", "Without spin–orbit coupling, the gap in r²SCAN of a halide of Tl or Pb is typically about 10% too narrow.", "With spin–orbit coupling a gap in r²SCAN is usually too narrow, so it needn't be nearer the real one than the gap without."], "structure": {"cell": {"a": 4.368, "c": 7.506}, "sites": [["Ba", "1a", 0, 0, 0], ["Pb", "1b", 0.5, 0.5, 0.383], ["Br", "1a", 0, 0, 0.5318], ["Br", "1b", 0.5, 0.5, 0.83], ["F", "2c", 0.5, 0, 0.1971]], "relaxed_in": "r²SCAN", "starting_structure": "a calculated one from the Open Quantum Materials Database"}, "values": {"filled_shells": {"Ba 5p": {"electrons_per_atom": 6.0, "centre_eV": -10.4, "lower_mark_eV": -10.5, "upper_mark_eV": -9.6}, "Pb 6s": {"electrons_per_atom": 1.9, "centre_eV": -5.72, "lower_mark_eV": -6.8, "upper_mark_eV": -0.9}, "Pb 6p": {"electrons_per_atom": 0.8, "centre_eV": -2.66, "lower_mark_eV": -3.6, "upper_mark_eV": -0.6}, "Br 4p": {"electrons_per_atom": 5.6, "centre_eV": -0.82, "lower_mark_eV": -2.1, "upper_mark_eV": -0.2}, "F 2p": {"electrons_per_atom": 5.7, "centre_eV": -3.01, "lower_mark_eV": -4.1, "upper_mark_eV": -2.1}}, "shares_within_0.3_eV_of_the_valence_band_top_percent": {"Br 4p": 87, "Pb 6s": 5, "F 2p": 4, "Ba 5d": 2, "Pb 6p": 1, "the rest": 1}, "shares_within_0.3_eV_of_the_conduction_band_bottom_percent": {"Pb 6p": 80, "Ba 5d": 3, "Br 4p": 3, "F 2p": 1, "the rest": 13}, "shares_of_the_highest_filled_state_percent": {"Br 4p": 90, "Pb 6s": 6, "Ba 5d": 1, "F 2p": 1, "Pb 6p": 1, "the rest": 2}, "shares_of_the_lowest_empty_state_percent": {"Pb 6p": 82, "Ba 5d": 3, "Br 4p": 1, "the rest": 13}}, "ground_state": {"method": "r²SCAN", "program": "our DFT code", "energy_above_hull_meV_per_atom": 15, "magnetic_order": "none"}, "notes_on_the_results": {"notes": ["The highest energy at which Ba 5p holds most of the states is −10.16 eV, and the next band begins 3.25 eV above that."]}, "run_times": {"this_property": ["Our DFT code, r²SCAN single point with density of states, 2 runs (6 atoms, 144 k-points, 1,352-point k-mesh for the density of states): 40 to 60 s each on 4 vCPUs (Intel Xeon).", "Of these, the runs added for the analysis of the shells (methods run: r²SCAN) used 4.0 vCPU-minutes.", "Of these, the runs added for the analysis of the band edges (methods run: r²SCAN) used 2.7 vCPU-minutes.", "A calculation may also rest on runs that weren't added for it."]}}